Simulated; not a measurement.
{"formula": "Ca3Ni8Ga", "space_group": "R3m", "property": "plasma frequency and Fermi velocity", "method": {"name": "r²SCAN", "program": "The DFT code and BoltzTraP2 26.3.1", "known_error": "In our tests on 28 metals, its plasma frequencies missed the measured ones by 13% in the median and were mostly too high, most of all in the magnets Fe and FeSn, at 1.7 and 2.6 times the measured."}, "notes": ["BoltzTraP2 interpolated the bands from 396 irreducible k-points. The sums over the Fermi surface are at 300 K, without spin–orbit coupling. The plasma frequency is Drude's, unscreened. All electrons are taken to have one mean free path λ, which isn't calculated. Correlations that make electrons heavier are left out.", "These are the figures of the magnetic order that is given, and can change much with that order."], "caution": "The crystal's structure or ground state is in some doubt; see the notes after the results.", "structure": {"cell": {"a": 4.936, "c": 24.211}, "sites": [["Ca", "3a", 0, 0, 0], ["Ca", "3a", 0, 0, 0.1275], ["Ca", "3a", 0, 0, 0.5072], ["Ni", "3a", 0, 0, 0.3143], ["Ni", "3a", 0, 0, 0.8149], ["Ni", "9b", 0.1655, 0.8345, 0.9013], ["Ni", "9b", 0.1701, 0.8299, 0.3953], ["Ga", "3a", 0, 0, 0.63]], "relaxed_in": "r²SCAN", "starting_structure": "a calculated one from the Alexandria database"}, "values": {"plasma_frequency_eV": 2.29, "rms_fermi_velocity_1e5_m_per_s": 2.29, "resistivity_times_mean_free_path_1e-16_ohm_m2": 23.7, "lowest_plasma_frequency_eV": 1.74, "highest_plasma_frequency_eV": 2.52, "resistivity_times_mean_free_path_along_best_axis_1e-16_ohm_m2": 20.1, "resistivity_times_mean_free_path_along_worst_axis_1e-16_ohm_m2": 36.6, "spin_polarisation_of_current_percent": -12}, "ground_state": {"method": "r²SCAN", "program": "dft", "energy_above_hull_meV_per_atom": 67, "magnetic_order": "ferromagnetic", "kind_of_order_is_decided_in_this_method": false}, "notes_on_the_results": {"notes": ["The plasma frequency is 2.52 eV in the ab plane and 1.74 along c, with a root mean square of 2.29.", "The resistivity times λ is 20.1 × 10⁻¹⁶ Ω m² in the ab plane and 36.6 along c, with a harmonic mean of 23.7.", "The mean plasma frequency is 1.51 eV for the majority spin and 1.72 eV for the minority spin, which add in squares. In these sums the two spins have 0.22 and 0.32 states per eV and atom, with root-mean-square velocities of 2.39 and 2.22 × 10⁵ m/s. With one relaxation time, the current's spin polarisation is 12%, in favour of the minority spin.", "The remaining notes are on the crystal's structure and ground state.", "The magnetic order is undecided, since the lowest states are too close to rank with confidence. DFT often gives a metal weak moments that the real one lacks, so this one's may not be real."]}, "run_times": {"this_property": ["r²SCAN single point with band energies, 5 runs (12 atoms, 512 k-points, spin-polarised): from 29 s (bands at 58 k-points) to 72 s (bands at 396 k-points) on 16 vCPUs (AMD EPYC), summing to 4.6 min.", "BoltzTraP2, band interpolation and Boltzmann transport, 3 runs (12 atoms): from 7 s (17 bands, 58 irreducible k-points) to 10 s (18 bands, 396 irreducible k-points) on 4 vCPUs (AMD EPYC), summing to 25 s.", "Together these used 75 vCPU-minutes."]}}